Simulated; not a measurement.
{"formula": "AcSbO2Se", "space_group": "Cmcm", "property": "Mössbauer parameters", "of": {"nucleus": "121Sb"}, "method": {"name": "r²SCAN", "program": "dft", "known_error": "In our tests its isomer shifts missed 16 measured ones by 0.5 mm/s on average, and its quadrupole couplings missed 83 measured ones of various elements, three of them Sb's, by 10% in the median."}, "notes": ["The parameters are for atoms at rest. Velocities are for the γ ray of 37.13 keV. The coupling is eQVzz, for the ground level's tabulated quadrupole moment Q of −543 mb (Stone, IAEA, INDC(NDS)-0833, 2021).", "The isomer shift is against InSb, from the density at the nucleus by a straight line that is fitted to the measured shifts of 16 sites. In our tests that line put InSb itself at +0.47 mm/s, and not at zero. How well it ranks similar crystals hasn't been tested.", "Spin–orbit coupling is left out, which can move the gradients at and beside Sb. In our tests it moved some heavy elements' by next to nothing, and Bi's in Bi₂Se₃ by over half.", "The remaining notes are on the crystal's structure and ground state.", "The gap in r²SCAN is typically 20 to 30% too narrow, by our tests."], "values": {"sites": {"Sb": {"isomer_shift_mm_per_s": -4.5, "quadrupole_coupling_mm_per_s": 10.43, "Vzz_1e21_V_per_m2": -23.8, "asymmetry": 0.16, "Vzz_axis": "along b"}}}, "structure": {"cell": {"a": 5.698, "b": 12.5, "c": 5.562}, "sites": [["Ac", "4c", 0, 0.129, 0.25], ["Sb", "4c", 0, 0.4232, 0.25], ["O", "8e", 0.2735, 0, 0], ["Se", "4c", 0, 0.7532, 0.25]], "relaxed_in": "r²SCAN", "starting_structure": "a calculated one from the Alexandria database"}, "ground_state": {"method": "r²SCAN", "program": "dft", "energy_above_hull_meV_per_atom": 0, "magnetic_order": "none"}, "notes_on_the_results": {"notes": ["By Löwdin's projections, Sb's valence shell holds 1.63 s and 1.89 p electrons, of which the p orbital along the axis of Vzz holds 0.80 electrons, and the two across it 0.54 each on average. These counts move charge from anions to cations, so they compare only between sites with like neighbours, and to about 0.03 electron. In our tests such counts followed large changes of a gradient, but not always those of about 10%. In a few test crystals an s electron was worth about −19 mm/s of shift, and a p electron +1."]}, "run_times": {"this_property": ["r²SCAN single point with electric field gradients (10 atoms, 200 k-points): 12 s on 4 vCPUs (AMD EPYC).", "r²SCAN single point (10 atoms, 200 k-points): 18 s on 4 vCPUs (AMD EPYC).", "Together these used 2.0 vCPU-minutes."]}}